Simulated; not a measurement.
{"material": "Pm-3m SrTl(111) on Pmmn Cu₃Al(001)", "family": "joints between two conductors", "design": {"substrate": "Cu3Al", "film": "SrTl", "fit": 1}, "method": "One abrupt interface between two stoichiometric slabs in vacuum, at 0 K, with the film strained to the substrate. Indices are on the axes of each space group's standard setting. Each crystal was relaxed beforehand in r²SCAN+rVV10 in VASP. The learned potential PET-MAD ranked its faces and endings, and with D3 chose the arrangement, and but for magnetic metals and some other magnets set the film's thinning and inner displacements and each slab's far face, which DFT holds as they are. r²SCAN+rVV10 in our DFT code (PAW, 480 eV, dipole correction) relaxed up to 6 Å on each side of the interface, and the same atoms of each slab alone, for up to three pairs of endings. The values are those of the pair with the highest work of separation less the cost of its two cuts, which is the potential's less what the bare slabs gain in DFT.", "check_against_measurements": {"summary": "The works were compared with published values for 30 pairs. The 6 pairs of solid elements, whose values rest on estimated surface energies, were 0.27 J/m² off (root mean square), but the 24 of a metal on a carbide, nitride or boride, mostly measured as liquid drops and then raised by 28% (the median by which the solid metals' calculated surface energies exceed their liquids' measured surface tensions), were 1.3 J/m² too high on average, and their differences hardly beat predicting none (1.15 against 1.26 J/m²). The work functions of 41 faces, nearly all of elements, were 0.31 eV off, and 0.11 eV too low on average. Works between other compounds, and the distance, are unchecked. About a fifth of the library was added after this comparison: most of its magnets, ordered alloys and semimetals, every crystal of over 24 atoms, and those with Pr, Nd or a noble gas.", "properties": {"work of separation": {"bar": "missed, with an error in a change of 1.18 J/m², against a bar of 0.45 and 1.44 for predicting no change", "least_change_taken_as_resolved": "1.45 J/m²"}, "contact potential": {"bar": "missed, with an error in a change of 0.41 eV, against a bar of 0.30 and 0.82 for predicting no change", "least_change_taken_as_resolved": "0.45 eV"}}}, "warnings": ["Nothing tests how far the two crystals would react in time, or whether this interface could be grown. Other faces, endings or oxygen contents can give very different values."], "substrate": {"formula": "Cu3Al", "space_group": "Pmmn", "lattice_lengths_A": [4.175, 5.096, 4.498], "face": "(001)", "cells_in_the_ending": 1, "outer_planes_before_relaxing": "Cu₂, CuAl at 0.8 Å, CuAl at 2.3 Å", "on_the_relaxed_bare_face": "each element's outermost atom lies at a depth of 0.0 Å for Cu and 0.6 Å for Al", "bare_work_function_eV": 4.85}, "film": {"formula": "SrTl", "space_group": "Pm-3m", "lattice_lengths_A": [4.033, 4.033, 4.033], "face": "(111)", "cells_in_the_ending": 1, "outer_planes_before_relaxing": "Tl, Sr at 1.2 Å, Tl at 2.3 Å", "on_the_relaxed_bare_face": "each element's outermost atom lies at a depth of 0.0 Å for Tl and 0.8 Å for Sr", "note": "The lattice lengths are the unstrained crystal's, and the bare levels the strained film's.", "bare_work_function_eV": 3.51}, "fit": "3 cells of SrTl(111) on 4 of Cu₃Al(001), with [11-2] along [210], in 85.1 Å² and 126 atoms; the film is strained by +3.2% and −2.4% in the plane and +0.1% along its normal", "values": {"work_of_separation_J_per_m2": 1.88, "shortest_distance_across_A": 2.64, "contact_potential_eV": -1.34}, "standard_errors": {}, "definitions": {"work_of_separation_J_per_m2": "The energy to part the interface into two relaxed slabs, with the film still strained.", "shortest_distance_across_A": "The shortest distance between an atom of the substrate and one of the film.", "contact_potential_eV": "The film's work function less the substrate's, on the bare faces that join."}, "search": ["the learned potential PET-MAD, with D3's dispersion, relaxed 32 placings of 4 pairs of endings, and has a work of separation of 2.05 J/m² for this one", "Cu₃Al ends, before relaxing and in one cell of its face, in Cu₂, CuAl at 0.8 Å, CuAl at 2.3 Å", "SrTl ends, before relaxing and in one cell of its face, in Tl, Sr at 1.2 Å, Tl at 2.3 Å"], "other_endings": ["in the same DFT with Cu₃Al ending in CuAl, Cu₂ at 0.8 Å, Cu₂ at 2.2 Å, which ranks 0.15 J/m² behind: contact potential −1.00 eV and work of separation 1.75 J/m², with a bare work function of 4.52 eV for Cu₃Al and Tl–Cu nearest across (its joined cell's furthest atom, of Tl, moved 0.81 Å)", "in the same DFT with Cu₃Al ending in CuAl, Cu₂ at 0.8 Å, Cu₂ at 2.2 Å and SrTl ending in Sr, Tl at 1.2 Å, Sr at 2.3 Å, which ranks 0.39 J/m² behind: contact potential −2.03 eV and work of separation 1.52 J/m², with a bare work function of 4.52 eV for Cu₃Al, a bare work function of 2.48 eV for SrTl and Tl–Cu nearest across (its joined cell's furthest atom, of Sr, moved 1.73 Å; less sure, for a rearranged joined cell)"], "bonding": "shortest distance across 2.64 Å (Tl–Cu, the film's atom first); contacts within 1.17 times their covalent radii and 0.7 Å of both atoms' shortest: Tl–Cu 10.6 per nm² at 2.64–2.85 Å, Sr–Cu 7.0 per nm² at 2.90–3.35 Å, Sr–Al 1.2 per nm² at 3.40 Å", "structure": {"cell_A": [[8.35, 5.096, 0.0], [-8.35, 5.096, 0.0], [0.0, 0.0, 38.4]], "symbols": "Cu Cu Cu Al Al Cu Cu Cu Cu Cu Cu Al Al Cu Cu Cu Cu Cu Cu Al Al Cu Cu Cu Cu Cu Cu Al Al Cu Cu Cu Cu Cu Cu Al Al Cu Cu Cu Cu Cu Cu Al Al Cu Cu Cu Cu Cu Cu Al Al Cu Cu Cu Cu Cu Cu Al Al Cu Cu Cu Cu Cu Cu Al Al Cu Cu Cu Cu Cu Cu Al Al Cu Cu Cu Cu Cu Cu Al Al Cu Cu Cu Cu Cu Cu Al Al Cu Cu Cu Sr Tl Sr Tl Sr Tl Sr Tl Sr Tl Sr Tl Sr Tl Sr Tl Sr Tl Sr Tl Sr Tl Sr Tl Sr Tl Sr Tl Sr Tl", "substrate_atoms": 96, "positions_from_the_learned_potential_A": [[-2.09, 6.36, 7.34], [6.26, 3.83, 7.34], [-4.18, 5.09, 7.94], [4.17, 2.55, 7.86], [-2.09, 5.1, 9.49], [-2.09, 7.64, 9.5], [-4.18, 6.38, 10.19], [4.17, 3.81, 10.19], [-2.09, 6.37, 11.67], [-2.09, 8.92, 11.67], [-4.18, 5.1, 12.4], [4.18, 2.55, 12.41], [-2.09, 5.1, 13.87], [-2.09, 7.64, 13.88], [-4.17, 6.36, 14.62], [4.17, 3.82, 14.6], [-2.09, 6.37, 16.1], [6.25, 3.83, 16.09], [-4.16, 5.09, 16.83], [-4.18, 7.64, 16.79], [-2.08, 5.08, 18.4], [-2.06, 7.64, 18.3], [-4.18, 6.35, 18.97], [4.12, 3.84, 18.97], [-6.26, 6.36, 7.34], [2.09, 3.83, 7.34], [-0.0, 10.19, 7.94], [-0.0, 2.55, 7.86], [-6.26, 5.1, 9.49], [2.09, 2.55, 9.5], [-0.0, 1.28, 10.19], [-0.0, 3.81, 10.19], [2.09, 1.28, 11.67], [2.09, 3.82, 11.67], [0.0, 0.0, 12.4], [0.0, 2.55, 12.41], [-6.26, 5.1, 13.87], [2.09, 2.55, 13.88], [-0.0, 1.27, 14.61], [0.0, 3.82, 14.6], [-6.26, 6.36, 16.08], [2.09, 3.82, 16.09], [-0.01, 10.18, 16.83], [0.0, 2.55, 16.79], [-6.26, 5.07, 18.35], [2.09, 2.52, 18.32], [0.0, 1.25, 18.97], [0.04, 3.84, 18.98], [2.09, 6.36, 7.34], [-6.26, 3.83, 7.34], [-0.0, 5.09, 7.94], [-0.0, 7.64, 7.86], [2.09, 5.1, 9.49], [2.09, 7.64, 9.5], [-0.0, 6.38, 10.19], [-0.0, 8.91, 10.19], [2.09, 6.37, 11.67], [2.09, 8.92, 11.67], [0.0, 5.1, 12.4], [0.0, 7.64, 12.41], [2.09, 5.1, 13.87], [2.09, 7.64, 13.88], [-0.0, 6.37, 14.61], [-0.01, 8.93, 14.61], [2.09, 6.36, 16.09], [-6.26, 3.84, 16.07], [0.01, 5.08, 16.77], [-0.0, 7.68, 16.78], [2.09, 5.08, 18.42], [2.09, 7.64, 18.24], [0.02, 6.39, 18.86], [-0.01, 8.92, 19.14], [6.26, 6.36, 7.34], [-2.09, 3.83, 7.34], [4.18, 5.09, 7.94], [-4.18, 2.55, 7.86], [6.26, 5.1, 9.49], [-2.09, 2.55, 9.5], [4.18, 6.38, 10.19], [-4.18, 3.81, 10.19], [-2.09, 1.28, 11.67], [-2.09, 3.82, 11.67], [4.18, 5.1, 12.4], [-4.18, 2.55, 12.41], [6.26, 5.1, 13.87], [-2.09, 2.55, 13.88], [4.18, 6.37, 14.61], [-4.17, 3.83, 14.61], [6.26, 6.36, 16.1], [-2.08, 3.83, 16.08], [4.17, 5.09, 16.78], [-4.18, 2.58, 16.77], [6.25, 5.08, 18.41], [-2.12, 2.55, 18.29], [4.16, 6.39, 18.87], [-4.17, 3.82, 19.14], [2.05, 7.56, 31.06], [-3.51, 4.16, 29.97], [4.84, 5.9, 28.76], [2.06, 7.65, 27.63], [-3.51, 4.25, 26.44], [4.73, 5.88, 25.19], [2.06, 7.85, 24.15], [-3.62, 4.41, 22.39], [4.48, 5.77, 21.7], [2.08, 8.01, 20.85], [-3.51, 7.56, 31.06], [-0.73, 9.26, 29.97], [-0.73, 5.9, 28.76], [-3.51, 7.65, 27.63], [-0.73, 9.34, 26.44], [-0.61, 5.88, 25.17], [-3.37, 7.59, 24.14], [-0.6, 9.51, 22.37], [-0.37, 5.78, 21.68], [-2.86, 7.73, 20.89], [-0.73, 2.46, 31.06], [2.06, 4.16, 29.97], [-6.3, 5.9, 28.76], [-0.73, 2.56, 27.63], [2.06, 4.25, 26.44], [-6.29, 6.1, 25.15], [-0.88, 2.49, 24.13], [2.05, 4.26, 23.28], [2.06, 1.49, 21.36], [-1.38, 2.62, 20.87]], "relaxed_positions_A": [[-2.09, 6.36, 7.34], [6.26, 3.83, 7.34], [-4.18, 5.09, 7.94], [4.17, 2.55, 7.86], [-2.09, 5.1, 9.49], [-2.09, 7.64, 9.5], [-4.18, 6.38, 10.19], [4.17, 3.81, 10.19], [-2.09, 6.37, 11.67], [-2.09, 8.92, 11.67], [-4.18, 5.1, 12.4], [4.18, 2.55, 12.41], [-2.09, 5.1, 13.87], [-2.09, 7.64, 13.88], [-4.17, 6.36, 14.65], [4.17, 3.83, 14.63], [-2.08, 6.37, 16.12], [6.26, 3.82, 16.11], [-4.16, 5.09, 16.86], [-4.16, 7.65, 16.83], [-2.08, 5.08, 18.42], [-2.05, 7.64, 18.36], [-4.18, 6.35, 19.0], [4.13, 3.84, 19.02], [-6.26, 6.36, 7.34], [2.09, 3.83, 7.34], [0.0, 10.19, 7.94], [-0.0, 2.55, 7.86], [-6.26, 5.1, 9.49], [2.09, 2.55, 9.5], [0.0, 1.28, 10.19], [-0.0, 3.81, 10.19], [2.09, 1.28, 11.67], [2.09, 3.82, 11.67], [0.0, 0.0, 12.4], [0.0, 2.55, 12.41], [-6.26, 5.1, 13.87], [2.09, 2.55, 13.88], [-0.0, 1.27, 14.65], [0.0, 3.83, 14.63], [-6.26, 6.36, 16.11], [2.09, 3.81, 16.12], [-0.01, 10.18, 16.86], [-0.02, 2.55, 16.83], [-6.26, 5.06, 18.38], [2.09, 2.53, 18.36], [0.0, 1.26, 19.0], [0.04, 3.83, 19.03], [2.09, 6.36, 7.34], [-6.26, 3.83, 7.34], [0.0, 5.09, 7.94], [-0.0, 7.64, 7.86], [2.09, 5.1, 9.49], [2.09, 7.64, 9.5], [0.0, 6.38, 10.19], [-0.0, 8.91, 10.19], [2.09, 6.37, 11.67], [2.09, 8.92, 11.67], [0.0, 5.1, 12.4], [0.0, 7.64, 12.41], [2.09, 5.1, 13.87], [2.09, 7.64, 13.88], [-0.0, 6.37, 14.63], [0.0, 8.93, 14.63], [2.09, 6.37, 16.1], [-6.26, 3.84, 16.1], [0.01, 5.09, 16.81], [0.01, 7.68, 16.81], [2.09, 5.09, 18.43], [2.09, 7.63, 18.29], [0.02, 6.39, 18.92], [-0.01, 8.92, 19.19], [6.26, 6.36, 7.34], [-2.09, 3.83, 7.34], [4.18, 5.09, 7.94], [-4.18, 2.55, 7.86], [6.26, 5.1, 9.49], [-2.09, 2.55, 9.5], [4.18, 6.38, 10.19], [-4.18, 3.81, 10.19], [-2.09, 1.28, 11.67], [-2.09, 3.82, 11.67], [4.18, 5.1, 12.4], [-4.18, 2.55, 12.41], [6.26, 5.1, 13.87], [-2.09, 2.55, 13.88], [4.18, 6.37, 14.63], [-4.18, 3.84, 14.63], [6.25, 6.37, 16.12], [-2.08, 3.82, 16.11], [4.17, 5.09, 16.81], [-4.18, 2.58, 16.81], [6.25, 5.08, 18.43], [-2.13, 2.55, 18.35], [4.16, 6.39, 18.92], [-4.17, 3.82, 19.19], [2.06, 7.54, 31.12], [-3.51, 4.14, 30.03], [4.84, 5.88, 28.82], [2.06, 7.63, 27.69], [-3.5, 4.23, 26.51], [4.74, 5.85, 25.22], [2.06, 7.84, 24.2], [-3.59, 4.46, 22.48], [4.48, 5.78, 21.73], [2.07, 8.04, 20.9], [-3.51, 7.54, 31.12], [-0.72, 9.24, 30.03], [-0.72, 5.88, 28.82], [-3.51, 7.63, 27.69], [-0.72, 9.32, 26.51], [-0.61, 5.84, 25.22], [-3.35, 7.58, 24.2], [-0.62, 9.56, 22.46], [-0.35, 5.78, 21.73], [-2.87, 7.71, 20.95], [-0.72, 2.44, 31.12], [2.06, 4.14, 30.03], [-6.29, 5.88, 28.82], [-0.72, 2.53, 27.69], [2.06, 4.23, 26.51], [-6.29, 6.05, 25.18], [-0.88, 2.48, 24.19], [2.06, 4.27, 23.35], [2.07, 1.49, 21.41], [-1.34, 2.61, 20.94]], "largest_force_eV_per_A": 0.024}, "run_times": ["structure search with the learned potential PET-MAD and D3 (126 atoms): 259 s on 16 vCPUs (AMD EPYC).", "r²SCAN+rVV10 relaxation of a slab in our DFT code, 7 runs (30 to 126 atoms): 26 to 278 s each on 16 vCPUs (AMD EPYC, Intel Xeon).", "r²SCAN+rVV10 single point of a slab in our DFT code, 7 runs (30 to 126 atoms): 26 to 840 s each on 16 vCPUs (AMD EPYC, Intel Xeon)."]}